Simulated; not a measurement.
{"material": "amorphous SiO₂/largely crystalline HfO₂ with an oxide layer of 75% Zr and 25% Sr", "family": "dipole layers between amorphous silica and largely crystalline hafnia", "design": {"dopant": "Sr", "codopant": "Zr", "share": 75}, "added_cations_1e14_per_cm2": {"Sr": 1.81, "Zr": 5.44}, "method": "Learned potentials made this structure. NEP89 quenched the two films, and PET-MAD relaxed them, and then, with every mass set to 25 u, melted the middle of the stack at 5000 K, held it at 3200 K for 4.5 ps, cooled it to 1400 K in 9 ps and then to 100 K, and relaxed it. r²SCAN at 500 eV (PAW, Γ point, dipole correction) then relaxed it for up to 12 steps, towards 0.12 eV/Å. Atoms tagged 0 stayed where the potentials put them, and those tagged 2 moved as one body. The undoped stacks' and crystalline oxides' values were calculated beforehand in the DFT code, with the same PAW files. A threshold shift is the vacuum step of a blank, which is the same stack with a layer of HfO₂, less this stack's.", "check_against_measurements": "This method missed its check: for six elements, differences between mean shifts were 0.32 V off, where 0.25 was allowed and predicting no change gives 0.44. That supports a large change's direction, and not its size. The other quantities are unchecked. Measured with Sr alone, in other stacks: the most negative of five caps of unknown dose (Kirsch et al., Applied Physics Letters, 2008), whose shifts were 0.25 to 0.6 V in size (Sivasubramani et al., VLSI Symposium 2007). No measured shift was compared for Zr.", "limits": "There is no silicon channel, gate metal or fixed charge, and the layer was put at the interface by hand. The potentials have no explicit long-range electrostatics. PET-MAD's energies favour large dipoles more than r²SCAN's do, so it probably exaggerates differences between layers. The slab's free faces can set its gap. The melt's height is fixed by an assumed volume for each oxide, which the added thickness mostly repeats.", "note": "This is one small glass. Its step scatters from glass to glass by 0.6 to 1.2 V, depending on the layer, so only the mean of many is a prediction. A state's shares are as the DFT code divides it among the atoms, and another division would give other shares.", "zero_of_the_shifts": "The blank only adds HfO₂ to HfO₂, which should shift nothing, yet its vacuum step lies 0.26 ± 0.05 V from that of the stack with no layer, for an unknown cause. So the zero of these shifts is unsure by about that much, and those from the blank were mostly more negative than the measured ones.", "threshold_shift_of_all_cells_V": {"mean": -0.429, "standard_error": 0.064, "cells": 127, "mean_from_the_stack_with_no_layer": -0.161}, "r2SCAN": {"vacuum_step_hafnia_less_silica_eV": -1.3, "slab_gap_eV": 4.02, "highest_filled_state_shares": {"Si": 0.03, "O": 0.95, "Hf": 0.0, "Zr": 0.0, "Sr": 0.02}, "lowest_empty_state_shares": {"Si": 0.0, "O": 0.39, "Hf": 0.37, "Zr": 0.24, "Sr": 0.0}, "threshold_shift_V": -0.722, "largest_force_left_eV_per_angstrom": 0.099, "dopants": {"Sr": {"effective_coordination_number": 3.5, "oxygen_bond_angstrom": 2.499, "share_of_its_oxygens_on_Si": 0.57, "share_of_its_oxygens_on_Hf": 0.71}, "Zr": {"effective_coordination_number": 5.46, "oxygen_bond_angstrom": 2.087, "share_of_its_oxygens_on_Si": 0.22, "share_of_its_oxygens_on_Hf": 0.74}}, "Si_O_Si_bridges": 42, "oxygens_on_one_Si": 12, "O_O_bonds": 0}, "structure_from_the_learned_potentials": {"cell_angstrom": [10.5, 10.5, 29.0], "elements": "Si O Si O Si O Si Si O O O Si O Si O O O Si O O O O Si O Si O O O O Si O O O O O O Si Si Si Si Si O O O O O Si O O O O O O O O O Si O O O Si Si O O O Si O Si O O Si Si O O Hf Hf O O Hf O Hf O O O O Hf Hf O Hf O Hf O O Hf O O O O O Hf O Hf O O O O Hf O O O O Hf O O Hf O O Hf Hf O O Hf O Hf Hf O Hf O O O Hf O O O Hf O O O O O O Hf Hf O Zr Sr O O O O O O O O O Zr Zr Zr O O Zr Zr O Sr O O", "tags": "0101000011111101111111011001100100101110100001111000001000010100110100101212211221211221122211122111212111112212111122111222121212212212221212221111111111111111111111", "positions_angstrom": [[3.743, 9.258, 7.182], [4.378, 9.889, 11.57], [0.996, 9.025, 6.34], [0.785, 6.787, 12.975], [5.669, 6.847, 7.348], [3.729, 0.395, 7.395], [1.188, 6.043, 6.021], [9.689, 3.949, 5.789], [5.57, 9.622, 13.998], [1.241, 7.749, 10.309], [7.273, 5.979, 13.485], [8.754, 1.267, 9.231], [4.72, 4.913, 16.48], [9.914, 3.514, 10.973], [6.398, 7.084, 8.773], [3.42, 5.543, 14.102], [1.394, 2.79, 14.017], [0.317, 1.933, 14.946], [0.075, 4.541, 9.877], [9.005, 0.074, 10.256], [5.755, 7.682, 12.122], [9.174, 4.138, 12.23], [3.985, 4.706, 6.142], [8.76, 2.656, 10.102], [1.877, 2.559, 12.494], [5.349, 4.508, 5.216], [6.988, 3.467, 7.05], [7.281, 4.714, 15.955], [2.63, 1.131, 12.342], [10.188, 5.199, 8.455], [9.614, 4.097, 7.417], [2.909, 3.771, 12.117], [8.946, 6.193, 8.739], [3.477, 3.138, 6.38], [4.073, 6.607, 18.401], [4.702, 2.614, 8.462], [5.635, 9.29, 12.421], [8.376, 9.457, 11.247], [2.793, 10.199, 11.623], [4.295, 1.884, 7.078], [6.388, 6.192, 12.198], [2.595, 9.152, 6.032], [4.532, 5.652, 7.392], [8.241, 4.316, 5.084], [0.747, 9.041, 7.951], [0.638, 2.554, 11.444], [3.418, 4.612, 15.507], [8.256, 8.135, 10.335], [6.921, 9.999, 11.706], [8.18, 1.117, 6.046], [0.695, 7.567, 5.674], [9.844, 1.242, 8.055], [0.072, 10.287, 5.852], [0.232, 5.026, 5.203], [2.027, 10.205, 10.182], [2.716, 5.594, 5.617], [6.854, 4.629, 5.898], [5.634, 1.477, 6.265], [7.288, 1.22, 8.456], [4.086, 9.978, 18.147], [9.772, 1.103, 6.404], [3.589, 5.186, 12.52], [5.046, 8.304, 6.845], [3.22, 8.6, 8.575], [7.194, 5.779, 10.79], [7.744, 6.805, 9.631], [6.85, 6.189, 6.408], [1.756, 8.887, 9.242], [0.929, 5.877, 7.632], [10.278, 2.436, 5.605], [1.736, 7.463, 11.858], [7.044, 1.832, 6.96], [9.53, 5.788, 15.265], [2.992, 3.058, 21.903], [8.02, 10.074, 19.724], [1.743, 6.55, 23.49], [5.846, 4.805, 23.913], [4.079, 2.988, 18.335], [2.773, 10.027, 19.759], [0.596, 4.801, 23.916], [1.744, 3.052, 23.49], [6.857, 1.31, 19.892], [8.241, 3.052, 21.904], [5.939, 8.053, 16.471], [9.285, 9.156, 12.526], [9.655, 8.3, 22.386], [6.993, 3.053, 23.49], [0.656, 8.328, 15.527], [2.731, 3.023, 19.816], [0.599, 8.301, 23.91], [4.406, 8.304, 22.385], [5.52, 10.054, 22.1], [6.591, 6.411, 18.206], [5.25, 4.79, 18.563], [1.171, 6.601, 18.265], [0.598, 1.303, 23.913], [8.24, 6.556, 21.903], [9.369, 1.31, 20.202], [9.387, 8.268, 20.203], [5.388, 8.258, 18.468], [3.039, 4.806, 23.862], [7.954, 6.526, 19.792], [0.269, 6.549, 22.1], [6.843, 4.747, 19.984], [4.114, 8.362, 20.244], [1.407, 9.943, 18.115], [9.61, 9.446, 14.442], [6.861, 8.292, 19.91], [0.271, 3.053, 22.099], [2.99, 10.052, 21.902], [1.602, 4.845, 20.085], [9.656, 4.801, 22.387], [9.36, 3.072, 18.262], [8.263, 0.252, 15.027], [0.178, 1.355, 18.436], [0.451, 0.437, 14.285], [8.29, 1.306, 23.861], [1.742, 10.051, 23.487], [0.138, 8.363, 18.584], [1.557, 8.343, 20.06], [1.341, 3.148, 18.34], [9.656, 1.303, 22.386], [5.848, 1.303, 23.915], [6.992, 6.554, 23.489], [7.973, 3.041, 19.705], [3.04, 8.303, 23.86], [2.677, 6.605, 19.821], [3.04, 1.305, 23.855], [9.093, 6.728, 18.019], [8.287, 4.804, 23.858], [4.406, 4.804, 22.386], [9.396, 4.898, 20.17], [8.291, 8.303, 23.862], [8.24, 10.054, 21.904], [5.829, 3.138, 15.779], [5.52, 3.053, 22.101], [2.991, 6.553, 21.903], [5.849, 8.306, 23.912], [4.126, 1.224, 20.211], [0.267, 10.052, 22.1], [2.164, 8.936, 12.472], [4.408, 1.303, 22.384], [6.994, 10.053, 23.491], [5.519, 6.555, 22.098], [8.328, 4.231, 14.123], [2.41, 10.263, 15.914], [6.713, 3.062, 14.048], [5.154, 5.073, 12.058], [9.498, 2.81, 14.91], [1.6, 1.25, 19.918], [8.254, 8.303, 15.461], [5.588, 1.153, 16.309], [1.958, 5.077, 16.049], [2.988, 6.435, 11.691], [9.406, 10.075, 18.254], [5.383, 1.268, 18.464], [0.817, 6.421, 14.958], [0.22, 4.768, 18.59], [3.885, 3.114, 15.108], [6.512, 3.083, 18.006], [6.653, 9.884, 15.735], [7.66, 6.628, 16.386], [6.673, 10.033, 18.061], [6.011, 3.318, 10.107], [4.105, 4.781, 20.246], [0.781, 1.544, 16.456]]}, "structure_after_r2SCAN": {"cell_angstrom": [10.5, 10.5, 29.0], "elements": "Si O Si O Si O Si Si O O O Si O Si O O O Si O O O O Si O Si O O O O Si O O O O O O Si Si Si Si Si O O O O O Si O O O O O O O O O Si O O O Si Si O O O Si O Si O O Si Si O O Hf Hf O O Hf O Hf O O O O Hf Hf O Hf O Hf O O Hf O O O O O Hf O Hf O O O O Hf O O O O Hf O O Hf O O Hf Hf O O Hf O Hf Hf O Hf O O O Hf O O O Hf O O O O O O Hf Hf O Zr Sr O O O O O O O O O Zr Zr Zr O O Zr Zr O Sr O O", "tags": "0101000011111101111111011001100100101110100001111000001000010100110100101212211221211221122211122111212111112212111122111222121212212212221212221111111111111111111111", "positions_angstrom": [[3.743, 9.258, 7.182], [4.436, 9.938, 11.164], [0.996, 9.025, 6.34], [0.9, 6.982, 13.065], [5.669, 6.847, 7.348], [3.729, 0.395, 7.395], [1.188, 6.043, 6.021], [9.689, 3.949, 5.789], [5.317, 9.702, 13.684], [1.155, 7.864, 10.33], [7.081, 5.996, 13.518], [8.756, 1.314, 9.216], [4.741, 4.761, 15.943], [9.988, 3.508, 10.836], [6.398, 7.084, 8.773], [3.413, 5.541, 13.789], [1.365, 2.736, 13.697], [0.282, 1.778, 14.485], [0.192, 4.556, 9.82], [9.068, 0.208, 10.317], [5.726, 7.728, 11.962], [9.345, 4.226, 12.086], [3.985, 4.706, 6.142], [8.757, 2.739, 10.021], [1.939, 2.563, 12.207], [5.349, 4.508, 5.216], [6.988, 3.467, 7.05], [7.299, 4.437, 15.628], [2.806, 1.196, 12.131], [10.188, 5.199, 8.455], [9.614, 4.097, 7.417], [2.91, 3.812, 11.787], [8.946, 6.193, 8.739], [3.477, 3.138, 6.38], [3.802, 6.454, 17.767], [4.702, 2.614, 8.462], [5.587, 9.341, 12.148], [8.387, 9.479, 11.106], [2.872, 10.256, 11.42], [4.295, 1.884, 7.078], [6.356, 6.254, 12.117], [2.595, 9.152, 6.032], [4.532, 5.652, 7.392], [8.241, 4.316, 5.084], [0.747, 9.041, 7.951], [0.677, 2.462, 11.194], [3.397, 4.452, 15.04], [8.252, 8.32, 10.013], [6.939, 10.035, 11.58], [8.18, 1.117, 6.046], [0.695, 7.567, 5.674], [9.844, 1.242, 8.055], [0.072, 10.287, 5.852], [0.232, 5.026, 5.203], [1.985, 10.28, 10.07], [2.716, 5.594, 5.617], [6.854, 4.629, 5.898], [5.634, 1.477, 6.265], [7.288, 1.22, 8.456], [3.84, 9.848, 17.554], [9.772, 1.103, 6.404], [3.565, 5.236, 12.212], [5.046, 8.304, 6.845], [3.22, 8.6, 8.575], [7.362, 5.936, 10.863], [7.768, 6.869, 9.587], [6.85, 6.189, 6.408], [1.743, 8.908, 9.218], [0.929, 5.877, 7.632], [10.278, 2.436, 5.605], [1.754, 7.566, 11.834], [7.044, 1.832, 6.96], [9.562, 5.571, 14.99], [2.724, 2.921, 21.286], [7.803, 9.91, 19.135], [1.475, 6.413, 22.873], [5.578, 4.668, 23.297], [3.816, 2.86, 17.739], [2.502, 9.893, 19.164], [0.329, 4.664, 23.299], [1.476, 2.916, 22.873], [6.615, 1.148, 19.34], [7.973, 2.915, 21.287], [5.645, 7.924, 15.892], [9.221, 8.929, 12.342], [9.387, 8.164, 21.769], [6.725, 2.916, 22.873], [0.353, 8.323, 15.549], [2.452, 2.922, 19.206], [0.331, 8.164, 23.293], [4.138, 8.168, 21.768], [5.252, 9.917, 21.483], [6.309, 6.294, 17.65], [5.042, 4.636, 18.032], [0.901, 6.435, 17.392], [0.331, 1.166, 23.296], [7.972, 6.419, 21.286], [9.124, 1.154, 19.6], [9.134, 8.156, 19.553], [5.118, 8.104, 17.915], [2.772, 4.669, 23.245], [7.717, 6.419, 19.184], [0.001, 6.412, 21.483], [6.593, 4.612, 19.416], [3.84, 8.214, 19.63], [1.171, 9.893, 17.584], [9.513, 9.357, 14.227], [6.587, 8.157, 19.349], [0.003, 2.916, 21.482], [2.722, 9.915, 21.285], [1.305, 4.773, 19.414], [9.388, 4.664, 21.77], [9.09, 2.91, 17.657], [8.142, 0.165, 14.664], [-0.033, 1.2, 17.886], [0.369, 0.314, 13.766], [8.023, 1.169, 23.244], [1.474, 9.914, 22.87], [-0.112, 8.254, 17.807], [1.291, 8.145, 19.323], [1.042, 3.011, 17.783], [9.388, 1.166, 21.769], [5.58, 1.166, 23.298], [6.724, 6.417, 22.872], [7.726, 2.893, 19.116], [2.773, 8.166, 23.243], [2.413, 6.459, 19.184], [2.772, 1.168, 23.238], [8.803, 6.595, 17.44], [8.019, 4.667, 23.241], [4.138, 4.667, 21.77], [9.129, 4.747, 19.555], [8.023, 8.166, 23.245], [7.972, 9.918, 21.287], [5.804, 2.977, 15.243], [5.252, 2.916, 21.484], [2.723, 6.416, 21.286], [5.581, 8.169, 23.296], [3.865, 1.085, 19.61], [-0.001, 9.915, 21.483], [2.35, 9.019, 12.375], [4.14, 1.166, 21.767], [6.726, 9.916, 22.874], [5.252, 6.418, 21.482], [8.379, 4.107, 13.854], [2.448, 10.181, 15.386], [6.718, 3.011, 13.499], [5.149, 5.144, 11.806], [9.422, 2.589, 14.507], [1.355, 1.138, 19.385], [8.076, 8.197, 15.122], [5.428, 1.046, 15.807], [1.954, 4.772, 15.665], [2.93, 6.499, 11.462], [9.142, 9.961, 17.604], [5.143, 1.142, 17.937], [0.787, 6.353, 15.023], [-0.114, 4.619, 17.941], [3.896, 3.012, 14.505], [6.278, 2.916, 17.504], [6.522, 9.774, 15.35], [7.273, 6.485, 15.779], [6.42, 9.872, 17.523], [5.893, 3.051, 10.3], [3.819, 4.656, 19.649], [0.75, 1.356, 15.964]]}, "run_times": ["melt and quench of 2 cells with the learned potential PET-MAD, 64 runs (166 atoms): 2,000 to 5,212 s each on 4 vCPUs (AMD EPYC, Intel Xeon).", "r²SCAN relaxation, 128 runs (166 atoms): 101 to 847 s each on 16 vCPUs (AMD EPYC, Intel Xeon).", "HSE06 single point, 4 runs (166 atoms): 490 to 643 s each on 16 vCPUs (AMD EPYC)."]}